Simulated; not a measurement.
{"title": "H* + H* → H₂(g), at neighbouring atoms of two dimers in one row (Ge–H and Ge–H) on Ge(001)-2×1, with one Sn atom as the first atom's partner in its dimer", "sort": "recombinative desorption", "process": "epitaxy on Ge from the vapour, or its doping, pretreatment or contamination", "equation": "H* + H* → H₂(g)", "surface": "Ge(001)-2×1, with one Sn atom as the first atom's partner in its dimer: rows of dimers, eight to a cell. It is clean but for the reacting site. The site is neighbouring atoms of two dimers in one row (Ge and Ge), which each bear H. In the equation, * marks a group on the surface.", "series": [{"series": "recombinative desorption, as a guest atom changes (reaction: H* + H* → H₂(g); crystal: Ge; face: (001)-2×1; cover of the other sites: none; at neighbouring atoms of two dimers in one row (Ge–H and Ge–H))", "what_changes": "a guest atom", "here": "with one Sn atom as the first atom's partner in its dimer"}, {"series": "recombinative desorption, as the crystal changes (reaction: H* + H* → H₂(g); face: (001)-2×1; cover of the other sites: none; site: neighbouring atoms of two dimers in one row; a guest atom: with one Sn atom as the first atom's partner in its dimer)", "what_changes": "the crystal", "here": "Ge, at neighbouring atoms of two dimers in one row (Ge–H and Ge–H)"}, {"series": "recombinative desorption, as the reaction changes (crystal: Ge; face: (001)-2×1; cover of the other sites: none; site: neighbouring atoms of two dimers in one row; a guest atom: with one Sn atom as the first atom's partner in its dimer)", "what_changes": "the reaction", "here": "H* + H* → H₂(g), at neighbouring atoms of two dimers in one row (Ge–H and Ge–H)"}, {"series": "recombinative desorption, as the cover of the other sites changes (reaction: H* + H* → H₂(g); crystal: Ge; face: (001)-2×1; a guest atom: with one Sn atom as the first atom's partner in its dimer; at neighbouring atoms of two dimers in one row (Ge–H and Ge–H))", "what_changes": "the cover of the other sites", "here": "none"}], "method": {"slab": "The slab has 7 atomic layers, and was built at the bulk's r²SCAN+rVV10 lattice constants. Its lowest two layers are held, as is the underside's ending of H. The top's reconstruction and cover were chosen, and weren't tested against others. For this record DFT relaxed all but the 64 held atoms of the slab's 146 (SnGe₁₁₁H₃₄), in a periodic cell of 16.00 by 16.00 Å at 90° (2.56 nm²) that is 25 Å high.", "dft": "Plane-wave PAW DFT in our DFT code, with a cutoff of 510 eV (around which the plane waves fade out), the single k-point (0.25, 0.25), Gaussian smearing of 0.02 eV and a dipole correction. Each gas is one molecule in a box, at the same cutoff. Structures were converged on r²SCAN+rVV10's own forces, to 0.03 eV/Å unless a doubt says otherwise, by our optimiser, in which a learned potential only chooses the next point. Each energy is then a single point with a search for lower electronic states, magnetic ones included. The values in HSE06-D3(BJ), rev-vdW-DF2 and RPBE are such single points on r²SCAN+rVV10's structures, and not those methods' own minima or saddles. RPBE has no dispersion term, so can put a state that dispersion binds, as it does a large adsorbed molecule, far too high.", "search": "Paths were searched with the potential PET-MAD (PET-MAD-S 1.6, learned from r²SCAN without spin), with D3(BJ) added. From 1 choice of reacting atoms it relaxed 96 poses with the bonds half made, tried to climb from 2 of them to saddles, and drove the bonds from 10 other starts, and found 12 paths, repeats included. 2 of the lowest paths were then tried in DFT. The record gives one that runs downhill from the gas if there is one, and otherwise the lowest, preferring those without side reactions. Each saddle has a negative curvature in DFT, and was followed down on both sides. A lower path, or another reaction altogether, may exist.", "zero_point_terms": "They are harmonic, from the vibrations of 9 atoms at and around the reacting bonds, with all the others held. Each is for r²SCAN+rVV10's own states, and needn't suit a method whose value is between others."}, "known_errors": ["This sort of step missed our check against measurements. Against 6 measured barriers to the desorption of H₂ from Si, Ge and diamond, and of HCl and HBr from Ge, with zero-point terms added and the lowest of our mechanisms for each, r²SCAN+rVV10 was off by 0.33 eV on average (15% of their mean size), and too high in 4. On the same structures the error was 0.34 eV (15%) in HSE06-D3(BJ), 0.43 eV (19%) in rev-vdW-DF2, 0.49 eV (21%) in RPBE. Of 8 differences over 0.3 eV between those cases, r²SCAN+rVV10 had the right sign in 8, and was off by 0.63 eV (39%) on average. Most of the references rest on desorption peaks with an assumed prefactor, and are uncertain by about 15%. The largest misses, on diamond, are each for one mechanism. ", "In 94 random steps of this kind, a second search with two to four times the tries found a path more than 0.1 eV lower, or one with no barrier, in 6, where barriers averaged 1.0 eV. Six slower ones hadn't ended, and neither search can find a mechanism that wasn't among its routes.", "On our structures, mostly of non-metals, VASP's single points repeated 133 of r²SCAN+rVV10's barriers to 0.008 eV on average (1% of their mean size), and 159 reaction energies to 0.012 eV (1%). A finer k-mesh moved such values by under 0.01 eV on average (under 1%), and by 0.17 eV at most.", "Energies are electronic ones, extrapolated to no smearing, with no zero-point, thermal or entropy terms and no spin–orbit coupling. They hold for this slab and coverage, and the slab's size wasn't varied for this case."], "reacting_bonds": {"site_and_mechanism": "the two groups join and leave", "bonds_to_form": ["H145–H146"], "bonds_to_break": ["Ge11–H145", "Ge15–H146"]}, "outcome": "One saddle was found on the path.", "values": [{"quantity": "barrier", "definition": "The energy of the saddle less that of the surface before the step.", "eV": {"r²SCAN+rVV10": 1.57, "HSE06-D3(BJ)": 1.65, "rev-vdW-DF2": 1.29, "RPBE": 1.34}, "agreement": "The slab's 3 methods with dispersion span 0.36 eV, or 23% of r²SCAN+rVV10's value.", "zero_point_term_to_add_eV": {"r²SCAN+rVV10": -0.11}}, {"quantity": "reverse barrier", "definition": "The energy of the saddle less that of the path's end.", "eV": {"r²SCAN+rVV10": 0.58, "HSE06-D3(BJ)": 0.75, "rev-vdW-DF2": 0.69, "RPBE": 0.8}, "agreement": "The slab's 3 methods with dispersion span 0.17 eV, or 29% of r²SCAN+rVV10's value.", "zero_point_term_to_add_eV": {"r²SCAN+rVV10": -0.03}}, {"quantity": "reaction energy", "definition": "The energy of the products apart less that of the surface before the step. It's negative where the step releases energy. The surface after is the lowest of 3 relaxed forms.", "eV": {"r²SCAN+rVV10": 1.06, "HSE06-D3(BJ)": 1.0, "rev-vdW-DF2": 0.66, "RPBE": 0.51}, "agreement": "The slab's 3 methods with dispersion agree on the sign, and span 0.40 eV, or 38% of r²SCAN+rVV10's value. RPBE, without dispersion, has the same sign as r²SCAN+rVV10.", "zero_point_term_to_add_eV": {"r²SCAN+rVV10": -0.13}}, {"quantity": "reaction energy before anything leaves", "definition": "The energy of the path's end less that of the surface before the step.", "eV": {"r²SCAN+rVV10": 0.99, "HSE06-D3(BJ)": 0.9, "rev-vdW-DF2": 0.6, "RPBE": 0.54}, "agreement": "The slab's 3 methods with dispersion agree on the sign, and span 0.39 eV, or 39% of r²SCAN+rVV10's value. RPBE, without dispersion, has the same sign as r²SCAN+rVV10.", "zero_point_term_to_add_eV": {"r²SCAN+rVV10": -0.08}}, {"quantity": "desorption energy of what leaves", "definition": "The energy of the products apart less that of the path's end. It includes the surface's relaxation afterwards, and no barrier to it was searched for.", "eV": {"r²SCAN+rVV10": 0.07, "HSE06-D3(BJ)": 0.1, "rev-vdW-DF2": 0.06, "RPBE": -0.03}, "agreement": "The slab's 3 methods with dispersion agree on the sign, and span 0.04 eV.", "zero_point_term_to_add_eV": {"r²SCAN+rVV10": -0.05}}], "rate_constants": {"about": "log₁₀ of rates in s⁻¹ over one saddle at one site, by harmonic transition-state theory. Each takes its method's energies, and r²SCAN+rVV10's quantum vibrations of the atoms that the zero-point terms cover, with those under 50 cm⁻¹ raised to that. The spread is that of the methods with dispersion. It isn't the whole error, since tunnelling, other paths, anharmonic motion and the other atoms' entropy are left out. None is given where a barrier is too low for the theory, or from a molecule that the method binds by under 3kT. They haven't been checked against measurements, and aren't rates of growth or etching.", "tables": [{"of": "From the surface before the step over the saddle.", "rates": [{"celsius": 300, "log10_per_second": {"r²SCAN+rVV10": 0.3, "HSE06-D3(BJ)": -0.4, "rev-vdW-DF2": 2.7, "RPBE": 2.3}, "spread_in_decades": 3.1}, {"celsius": 400, "log10_per_second": {"r²SCAN+rVV10": 2.2, "HSE06-D3(BJ)": 1.6, "rev-vdW-DF2": 4.3, "RPBE": 3.9}, "spread_in_decades": 2.7}, {"celsius": 500, "log10_per_second": {"r²SCAN+rVV10": 3.6, "HSE06-D3(BJ)": 3.1, "rev-vdW-DF2": 5.4, "RPBE": 5.2}, "spread_in_decades": 2.3}]}]}, "states": {"about": "All of these are r²SCAN+rVV10's, unless a key names another method. An atom's number is its place in the cell, and a bonded neighbour is any atom within about 1.3 times the sum of the covalent radii, which at a saddle can be a mere contact. Energies count from the surface before the step, with any arriving gas far away. An imaginary wavenumber is from DFT's curvature along a direction that the optimiser's model gave, so its size is a lower limit. Stiff vibrations are the harmonic ones above 1300 cm⁻¹, of the atoms around the reacting bonds alone. Bader's charges are left out where their basins were doubtful, and on a slab with covalent bonds between like atoms, where their signs can mislead. Löwdin's are on another scale, and are too positive by the electrons that their orbitals miss, as their mean shows. A slab's gap and edges are those of the whole thin slab at its k-points, surface states and underside included, so they aren't the material's own. Those points omit Γ, so they can overstate even the slab's gap, and serve only to compare states. Where a molecule has no bound empty level, its LUMO is a state of its box. The dipole is the whole cell's, and is positive where its positive end is on top.", "in_order": [{"state": "the surface before the step", "is": "a minimum", "energy_eV": 0.0, "lengths_Å": {"H145–H146": 4.09, "Ge11–H145": 1.55, "Ge15–H146": 1.54}, "stiff_vibrations_per_cm": [2021, 2053], "bonded_neighbours_Å": {"Ge11": "H145 1.55, Ge27 2.45, Ge23 2.46, Sn12 2.77", "Ge15": "H146 1.54, Ge31 2.45, Ge27 2.46, Ge16 2.50", "H145": "Ge11 1.55", "H146": "Ge15 1.54"}, "loewdin_charges_e": {"Ge11": 0.0, "Ge15": 0.1, "H145": -0.03, "H146": -0.01, "mean of all atoms": 0.03}, "gap_eV": {"r²SCAN+rVV10": 0.74, "HSE06-D3(BJ)": 1.09}, "band_edges_from_the_vacuum_eV": {"r²SCAN+rVV10": {"highest_filled": -5.11, "lowest_empty": -4.37}, "HSE06-D3(BJ)": {"highest_filled": -5.21, "lowest_empty": -4.12}}, "dipole_e_Å": -0.06}, {"state": "the path's start", "is": "a minimum", "energy_eV": 0.0, "lengths_Å": {"H145–H146": 4.07, "Ge11–H145": 1.55, "Ge15–H146": 1.54}}, {"state": "the saddle", "is": "a saddle", "energy_eV": 1.57, "lengths_Å": {"H145–H146": 1.07, "Ge11–H145": 1.81, "Ge15–H146": 1.83}, "angles_deg": {"Ge11–H145–H146": 130, "Ge15–H146–H145": 137}, "imaginary_wavenumber_per_cm": 1058, "bonded_neighbours_Å": {"Ge11": "H145 1.81, Ge27 2.43, Ge23 2.53, Sn12 2.78", "Ge15": "H146 1.83, Ge27 2.43, Ge16 2.51, Ge31 2.52", "H145": "Ge11 1.81", "H146": "Ge15 1.83"}, "loewdin_charges_e": {"Ge11": 0.02, "Ge15": 0.0, "H145": -0.02, "H146": 0.03, "mean of all atoms": 0.03}, "gap_eV": {"r²SCAN+rVV10": 0.75, "HSE06-D3(BJ)": 1.1}, "dipole_e_Å": -0.07}, {"state": "the path's end", "is": "a minimum", "energy_eV": 0.99, "lengths_Å": {"H145–H146": 0.75, "Ge11–H145": 2.95, "Ge15–H146": 4.05}, "stiff_vibrations_per_cm": [4358], "bonded_neighbours_Å": {"Ge11": "Ge23 2.43, Ge27 2.44, Sn12 2.75", "Ge15": "Ge31 2.53, Ge16 2.53, Ge27 2.53", "H145": "H146 0.75", "H146": "H145 0.75"}, "loewdin_charges_e": {"Ge11": 0.15, "Ge15": -0.1, "H145": 0.05, "H146": 0.04, "mean of all atoms": 0.03}, "gap_eV": {"r²SCAN+rVV10": 0.74, "HSE06-D3(BJ)": 1.09}, "dipole_e_Å": -0.04}, {"state": "the surface after the step", "is": "a minimum", "bonded_neighbours_Å": {"Ge11": "Ge27 2.43, Ge23 2.43, Sn12 2.75", "Ge15": "Ge31 2.53, Ge16 2.53, Ge27 2.53"}, "loewdin_charges_e": {"Ge11": 0.14, "Ge15": -0.09, "mean of all atoms": 0.03}, "gap_eV": {"r²SCAN+rVV10": 0.74, "HSE06-D3(BJ)": 1.08}, "band_edges_from_the_vacuum_eV": {"r²SCAN+rVV10": {"highest_filled": -5.12, "lowest_empty": -4.38}, "HSE06-D3(BJ)": {"highest_filled": -5.21, "lowest_empty": -4.13}}, "dipole_e_Å": -0.07}, {"state": "the leaving gas", "is": "a molecule of H₂", "lengths_Å": {"H145–H146": 0.74}, "stiff_vibrations_per_cm": [4429], "bonded_neighbours_Å": {"H145": "H146 0.74", "H146": "H145 0.74"}, "loewdin_charges_e": {"H145": 0.04, "H146": 0.04, "mean of all atoms": 0.04}, "homo_lumo_gap_eV": {"r²SCAN+rVV10": 10.91, "HSE06-D3(BJ)": 11.49}}]}, "structures": {"about": "Positions in Å of the reacting groups and the atoms that hold them, with the vacuum along +z. The slab is periodic in its plane, so two bonded atoms may be printed a cell apart. The minima and saddles are r²SCAN+rVV10's.", "the path's start": "Ge11 8.67 7.97 15.43; Sn12 11.37 8.01 16.03; Ge15 8.72 11.99 15.25; Ge16 11.19 12.04 14.85; Ge23 8.11 5.95 14.15; Ge27 8.07 9.93 14.09; Ge31 8.05 14.02 14.05; H145 7.81 8.02 16.72; H146 8.41 12.04 16.76", "the saddle": "Ge11 8.76 8.20 15.33; Sn12 11.45 8.05 16.01; Ge15 8.67 11.78 15.37; Ge16 11.12 11.99 14.86; Ge23 8.06 6.00 14.27; Ge27 8.13 9.99 13.81; Ge31 8.03 13.92 14.20; H145 8.27 9.39 16.59; H146 8.34 10.46 16.60", "the path's end": "Ge11 8.88 7.99 14.98; Sn12 11.44 8.00 16.00; Ge15 8.63 11.99 15.73; Ge16 11.01 12.03 14.89; Ge23 8.07 5.87 14.12; Ge27 8.07 10.12 14.11; Ge31 8.09 13.87 14.13; H145 7.42 7.76 17.53; H146 7.47 8.50 17.44"}, "run_times": ["relaxations with the learned potential PET-MAD and D3(BJ) (146 atoms): 43 s on 8 vCPUs (AMD EPYC).", "r²SCAN+rVV10 relaxation in our DFT code, with the learned potential PET-MAD choosing the steps, 9 runs (144 to 148 atoms): 131 to 1,467 s each on 16 vCPUs (AMD EPYC, Intel Xeon).", "r²SCAN+rVV10 single point in our DFT code, with a search for lower electronic states, 11 runs (144 to 146 atoms): 210 to 796 s each on 16 vCPUs (AMD EPYC, Intel Xeon).", "search for the step's paths with the learned potential PET-MAD and D3(BJ) (146 atoms): 492 s on 16 vCPUs (Intel Xeon).", "r²SCAN+rVV10 search for saddles and their ends in our DFT code, with the learned potential PET-MAD choosing the steps (146 atoms): 10,965 s on 16 vCPUs (Intel Xeon).", "r²SCAN+rVV10 relaxation of a molecule in our DFT code, with the learned potential PET-MAD choosing the steps (2 atoms): 16 s on 8 vCPUs (Intel Xeon).", "r²SCAN+rVV10 single point of a molecule in our DFT code, with a search for lower electronic states (2 atoms): 19 s on 8 vCPUs (AMD EPYC).", "rev-vdW-DF2 single point of a molecule in our DFT code, with a search for lower electronic states (2 atoms): 25 s on 8 vCPUs (AMD EPYC 9755).", "RPBE single point of a molecule in our DFT code, with a search for lower electronic states (2 atoms): 8 s on 8 vCPUs (AMD EPYC).", "HSE06-D3(BJ) single point of a molecule in our DFT code, with a search for lower electronic states (2 atoms): 13 s on 8 vCPUs (AMD EPYC).", "rev-vdW-DF2 single point in our DFT code, with a search for lower electronic states (146 atoms): 596 s on 16 vCPUs (Intel Xeon).", "RPBE single point in our DFT code, with a search for lower electronic states (146 atoms): 542 s on 16 vCPUs (Intel Xeon).", "a run of our DFT code that needed more memory, 2 runs (144 to 146 atoms): 510 to 787 s each on 16 vCPUs (AMD EPYC).", "HSE06-D3(BJ) single point in our DFT code, with a search for lower electronic states (146 atoms): 780 s on 32 vCPUs (Intel Xeon).", "rev-vdW-DF2 single points on 3 structures in our DFT code, with a search for lower electronic states (146 atoms): 858 s on 16 vCPUs (Intel Xeon).", "RPBE single points on 3 structures in our DFT code, with a search for lower electronic states (146 atoms): 1,304 s on 16 vCPUs (Intel Xeon).", "HSE06-D3(BJ) single points on 3 structures in our DFT code, with a search for lower electronic states (146 atoms): 2,741 s on 32 vCPUs (AMD EPYC).", "r²SCAN+rVV10 force constants by finite differences in our DFT code, 4 runs (144 to 146 atoms): 1,186 to 4,098 s each on 16 vCPUs (AMD EPYC, Intel Xeon).", "r²SCAN+rVV10 force constants by finite differences in our DFT code (2 atoms): 21 s on 8 vCPUs (AMD EPYC)."]}